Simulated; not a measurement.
{"formula": "GdTaO4", "space_group": "C2/c", "property": "magnetocrystalline anisotropy and orbital moments", "method": {"name": "r²SCAN with spin–orbit coupling, in the projected form, by second variation, and then self-consistently", "program": "dft", "known_error": "On insulators of Gd and Eu in our tests, the results that passed our checks missed the measured anisotropy by up to 0.4 meV for each such atom. r²SCAN has no unique form for spins that can tilt. On 60 random magnets with small cells, in the DFT code but with older PAW data and coarser k-meshes, the spin–orbit part in its multicollinear form, which we trust less, differed from the projected form's by a median of 21%, and had the other sign for 6."}, "notes": ["A half-filled f shell has next to no orbital moment, so its own anisotropy is small. In our tests on gadolinium and on compounds of it and of europium, the results that passed our checks missed the measured anisotropy by up to 0.4 meV for each such atom in insulators, in r²SCAN, and by up to 1.8 in metals, in PBEsol.", "The anisotropy is for 0 K, and includes the dipolar energy. We haven't tested the orbital moments against measurements.", "The remaining notes are on the crystal's structure and ground state.", "In a wide-gap oxide of Ti, V, Nb, Ta, Mo or W, the gap in r²SCAN is typically 0 to 15% below the measured edge of absorption, by our tests.", "r²SCAN can choose the wrong magnetic order, or give one to a crystal that really has none."], "structure": {"cell": {"a": 7.052, "b": 11.092, "c": 5.087, "beta": 130.34}, "sites": [["Gd", "4e", 0, 0.1317, 0.25], ["Ta", "4e", 0, 0.6006, 0.25], ["O", "8f", 0.1547, 0.2917, 0.6607], ["O", "8f", 0.2394, 0.4685, 0.2075]], "relaxed_in": "r²SCAN", "starting_structure": "a calculated one from the Materials Project"}, "values": {"anisotropy_constant_MJ_per_m3": 0.062, "anisotropy_energy_meV_per_magnetic_atom": 0.03, "easy_axis": "b", "hard_axis": "[1 0 −0.85]", "direction_is_clear_of_the_known_error": false, "orbital_moments_μB": {"spins along b": {"Gd": 0.015}, "spins along [0.65 0 1]": {"Gd": 0.014}}}, "ground_state": {"method": "r²SCAN", "program": "dft", "energy_above_hull_meV_per_atom": 0, "magnetic_order": "antiferromagnetic"}, "notes_on_the_results": {"notes": ["In the calculated order, spins are opposed in all of the Gd–Gd pairs at 3.77 Å and in all at 3.87 Å. The real crystal's pattern can be another.", "Spin–orbit coupling is added to the collinear state by second variation, and then self-consistently. In r²SCAN the spin moments within atomic spheres are Gd ±6.87 μB. Without spin–orbit coupling, and on a rough k-mesh, the gap is about 4.6 eV. With the coupling, the narrowest in the self-consistent runs is 4.56 eV.", "The easiest direction comes out as b. Spins along [0.65 0 1] cost 0.0295 meV per magnetic atom more, and along [1 0 −0.85], the hardest, 0.0542. The barrier between the first two is K = 0.062 MJ/m³. K is less than semilocal functionals can miss by for half-filled f shells, so which direction is easier isn't settled.", "In meV per magnetic atom, the energy along [0.65 0 1] less that along b is made of +0.109 from spin–orbit coupling in second variation, −0.003 from making it self-consistent and −0.077 from the dipolar fields between the atoms (without a sample's shape). Half the change in each element's spin–orbit energy is Gd +0.086, Ta +0.015, O +0.000. That splits what two elements cause together equally between them, and would add up to the first part if second order were exact.", "Orbital moments are means over a site's atoms, projected on orthogonalised (Löwdin) atomic orbitals, in second variation, and positive where parallel to the atom's spin.", "The dipolar part is summed over the spin density of the run without spin–orbit coupling. It leaves out each atom's field on itself, taking an atom to be all the points that lie nearest to it. With touching spheres as the atoms, it would be −0.076 meV per magnetic atom, in place of −0.077.", "In its projected form, r²SCAN sees the spin density only along the direction that is being tested, so a tilt of the spins away from that direction has no exchange field.", "The finest k-mesh has 480 points, with a smearing of 0.05 eV. The directions are compared by their free energies at that smearing. The PAW data and the cutoff, of 594 eV, are the defaults of the DFT code."]}, "run_times": {"this_property": ["r²SCAN single point (12 atoms, 60 k-points, spin-polarised): 8 s on 16 vCPUs (Intel Xeon).", "NumPy and SciPy, dipolar sum over the spin density: 3 s on 16 vCPUs (Intel Xeon).", "r²SCAN single point with force-theorem magnetic anisotropy, continued from the converged state, 2 runs (12 atoms, 60 k-points, spin-polarised): 16 s and 58 s (480-point k-mesh for the non-self-consistent bands) on 16 vCPUs (Intel Xeon).", "r²SCAN+SOC single point, 4 runs (12 atoms, 480 k-points, non-collinear): 88 s to 1.9 min each on 16 vCPUs (Intel Xeon), summing to 7.2 min.", "Together these used 2.3 vCPU-hours."]}}